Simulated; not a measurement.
{"formula": "ScGaGe", "space_group": "Cmcm", "property": "Bader charges", "method": {"name": "r²SCAN, with Bader's analysis of the density", "program": "our DFT code", "known_error": "In our tests on over 100 crystals, our DFT code's and VASP's mean charges of an element differed by 0.01 e in the median, and by about 0.3 e at most, in perchlorates, where our DFT code's match a calculation with all the electrons."}, "notes": ["A Bader charge is not an oxidation state: in a salt it's usually smaller, and in an alloy it also counts how the atoms share the space.", "Our own script averages the atoms' charges, and gives any maximum of the density on a bond between two like atoms of a non-metal or metalloid to those atoms.", "Electrons between the atoms, as in an electride, count as an atom's unless the density has a maximum there."], "caution": "The crystal's structure or ground state is in some doubt; see the notes after the results.", "values": {"mean_charges_e": {"Sc": 1.46, "Ga": -0.36, "Ge": -1.1}, "mean_basin_volumes_Å3": {"Sc": 11.4, "Ga": 20.0, "Ge": 23.2}}, "structure": {"cell": {"a": 3.96, "b": 14.472, "c": 3.807}, "sites": [["Sc", "4c", 0, 0.0923, 0.25], ["Ga", "4c", 0, 0.7435, 0.25], ["Ge", "4c", 0, 0.4337, 0.25]], "relaxed_in": "r²SCAN", "starting_structure": "a calculated one from the Alexandria database"}, "ground_state": {"method": "r²SCAN", "program": "our DFT code", "energy_above_hull_meV_per_atom": 68, "magnetic_order": "none"}, "notes_on_the_results": {"notes": ["The remaining notes are on the crystal's structure and ground state.", "Another structure of this formula, one built by analogy with a form of ScAlGe, in space group Cmcm too but with its atoms arranged differently, lies 7 meV per atom below the crystal."]}, "run_times": {"this_property": ["Our DFT code, r²SCAN single point with Bader charges (6 atoms, 880 k-points): 23 s on 4 vCPUs (Intel Xeon)."]}}